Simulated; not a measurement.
{"formula": "Y3Ni7B2", "space_group": "P6_3/mmc", "property": "electric field gradients and quadrupole couplings", "method": {"name": "r²SCAN", "program": "our DFT code", "known_error": "In our tests on 74 crystals, 83 quadrupole couplings of various elements lay typically 10% from the measured ones, and within 25% four times in five, though small ones can be far off."}, "notes": ["The gradients are for atoms at rest. Vzz is the tensor's principal value of largest size. A coupling is the size of eQVzz/h, for the isotope's tabulated quadrupole moment Q (Stone, IAEA, INDC(NDS)-0833, 2021). A site's number counts its element's sites in the structure's order."], "caution": "Some of these results are doubtful; see the notes after them.", "structure": {"cell": {"a": 5.06, "c": 14.189}, "sites": [["Y", "2c", "1/3", "2/3", 0.25], ["Y", "4f", "1/3", "2/3", 0.0318], ["Ni", "2a", 0, 0, 0], ["Ni", "12k", 0.1652, 0.3304, 0.6498], ["B", "2b", 0, 0, 0.25], ["B", "2d", "1/3", "2/3", 0.75]], "relaxed_in": "r²SCAN", "starting_structure": "a calculated one from the Materials Project"}, "values": {"sites": {"Y1": {"Vzz_1e21_V_per_m2": 12.2, "asymmetry": 0.0}, "Y2": {"Vzz_1e21_V_per_m2": -1.68, "asymmetry": 0.0}, "Ni1": {"Vzz_1e21_V_per_m2": -2.52, "asymmetry": 0.0, "isotope": "61Ni", "quadrupole_coupling_size_MHz": 9.86, "highest_NQR_line_MHz": 4.93}, "Ni2": {"Vzz_1e21_V_per_m2": -1.05, "asymmetry": 0.3, "isotope": "61Ni", "quadrupole_coupling_size_MHz": 4.12, "highest_NQR_line_MHz": 2.09}, "B1": {"Vzz_1e21_V_per_m2": -0.27, "asymmetry": 0.0, "Vzz_axis": "along c", "isotope": "11B", "quadrupole_coupling_size_MHz": 0.268, "highest_NQR_line_MHz": 0.134}, "B2": {"Vzz_1e21_V_per_m2": -0.38, "asymmetry": 0.0, "Vzz_axis": "along c", "isotope": "11B", "quadrupole_coupling_size_MHz": 0.374, "highest_NQR_line_MHz": 0.187}}}, "ground_state": {"method": "r²SCAN", "program": "our DFT code", "energy_above_hull_meV_per_atom": 0, "magnetic_order": "none"}, "notes_on_the_results": {"notes": ["By Löwdin's projections, B1's p orbital along the axis of Vzz holds 0.97 electrons, and the two across it 0.93 each on average; B2's p orbital along the axis of Vzz holds 1.01 electrons, and the two across it 0.93 each on average. These counts move charge from anions to cations, so they compare only between sites with like neighbours, and to about 0.03 electron. In our tests an imbalance of under 0.2 electron followed the gradient poorly.", "The gradient at Ni1 and Ni2 is less sure than the known error says. In our repeats of gradients over 0.3 × 10²¹ V/m² that passed our other checks, our DFT code's and VASP's sizes differed by over a quarter at 17 of 48 sites of Ni and 12 of 44 of Ir, against 4% of all others.", "At Y1, Y2, Ni1 and Ni2, a coarser mesh of k-points may change the gradient by up to a quarter, or by 0.04 × 10²¹ V/m² where it is small."]}, "run_times": {"this_property": ["Our DFT code, r²SCAN single point with electric field gradients, 2 runs (24 atoms): 20 s (400 k-points) and 25 s (845 k-points) on 16 vCPUs (AMD EPYC).", "Our DFT code, r²SCAN single point (24 atoms, 400 k-points): 25 s on 16 vCPUs (AMD EPYC).", "Together these used 19 vCPU-minutes."]}}